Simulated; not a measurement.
{"formula": "Ba4Y2Cu5PdO14", "space_group": "Pmmm", "property": "orbital make-up of the electronic states", "method": {"name": "r²SCAN+U (U = 3 eV on Cu), with Löwdin's projections of the states", "program": "our DFT code", "known_error": "In our tests on eleven compounds of Cr to Ni, VASP's U, which acts on other orbitals than our DFT code's, gave the d states 1 to 9 points more of the valence edge, in one made the lowest empty state another band's, and moved the d states' centre up by up to 0.4 eV and the anion's p down by up to 0.6 in the five where those were compared, while another choice of orbitals often changes a share by 10 to 60% of itself."}, "notes": ["Our DFT code projects the states on free atoms' orbitals, made orthogonal by Löwdin's method, and our own script averages over energy, so counts and shares are approximate.", "A shell's centre is the mean energy of the middle 80% of its filled states, over all its element's atoms, and its marks are the means around their 10% and 90% points. Its count includes its share of the bonds, so a formally empty shell has one too.", "What a shell has below the lowest energy that is counted, as in the 2s bands of N, O and F, is left out, so its count can be short.", "Energies are from the Fermi level, and states are counted down to −12 eV, or −17 for Ba 5p. A shell may have gaps between its marks, so its centre is a mean and needn't be a level. Weight in a distant band can pull a mark far out, and the centre too.", "The U lowers the filled states of the shell that it acts on and raises the empty ones, so these figures depend on its size.", "Densities of states are of both spins, and are converged to about 5%, except beside narrow peaks and in dips. Those at the Fermi level are averaged over about 0.1 eV, so beside a steep edge they take in its tail.", "The rest of the states lies in shells that aren't named, such as most elements' outer s, or in no orbital, as between the atoms. Most metals' empty p shells aren't projected on, so their neighbours' counts and shares take in part of that weight.", "The empty d shell of Ba is projected on for the shares, and not for the counts.", "The d shells of Ba and Y are wide enough to take in part of the neighbours' states, so their weight in the filled states and at the Fermi level can be too high.", "These states are calculated without spin–orbit coupling, which would split Ba 5p.", "The remaining notes are on the crystal's structure and ground state.", "r²SCAN+U can choose the wrong magnetic order, or give one to a crystal that really has none."], "caution": "The crystal's structure or ground state is in some doubt; see the notes after the results.", "structure": {"cell": {"a": 3.834, "b": 3.89, "c": 23.589}, "sites": [["Ba", "2q", 0, 0, 0.0909], ["Ba", "2q", 0, 0, 0.4017], ["Y", "2q", 0, 0, 0.2466], ["Cu", "1f", 0.5, 0.5, 0], ["Cu", "2t", 0.5, 0.5, 0.1758], ["Cu", "2t", 0.5, 0.5, 0.3164], ["Pd", "1h", 0.5, 0.5, 0.5], ["O", "1b", 0.5, 0, 0], ["O", "1d", 0.5, 0, 0.5], ["O", "2r", 0, 0.5, 0.1867], ["O", "2r", 0, 0.5, 0.3071], ["O", "2s", 0.5, 0, 0.187], ["O", "2s", 0.5, 0, 0.3079], ["O", "2t", 0.5, 0.5, 0.0781], ["O", "2t", 0.5, 0.5, 0.4159]], "relaxed_in": "r²SCAN+U (U = 3 eV on Cu)", "starting_structure": "a calculated one from the Materials Project"}, "values": {"filled_shells": {"Ba 5p": {"electrons_per_atom": 5.9, "centre_eV": -10.92, "lower_mark_eV": -11.4, "upper_mark_eV": -9.5}, "Y 4d": {"electrons_per_atom": 1.2, "centre_eV": -3.21, "lower_mark_eV": -5.6, "upper_mark_eV": -1.4}, "Cu 3d": {"electrons_per_atom": 9.2, "centre_eV": -3.78, "lower_mark_eV": -5.4, "upper_mark_eV": -1.4}, "Pd 4d": {"electrons_per_atom": 8.3, "centre_eV": -3.22, "lower_mark_eV": -5.6, "upper_mark_eV": -0.6}, "O 2p": {"electrons_per_atom": 5.1, "centre_eV": -2.45, "lower_mark_eV": -5.3, "upper_mark_eV": -0.6}}, "states_at_the_fermi_level_per_eV_per_atom": 0.28, "mean_states_per_eV_per_atom_in_ranges_from_the_fermi_level": {"−1.5 to 0 eV": 0.89, "−0.3 to 0 eV": 0.44, "0 to 0.3 eV": 0.14, "0 to 1.5 eV": 0.082}, "shares_at_the_fermi_level_percent": {"O 2p": 69, "Pd 4d": 12, "Cu 3d": 12, "Ba 5d": 2, "the rest": 5}, "states_at_the_fermi_level_per_eV_per_atom_of_its_element": {"Ba 5d": 0.034, "Y 4d": 0.007, "Cu 3d": 0.18, "Pd 4d": 0.91, "O 2p": 0.36}}, "ground_state": {"method": "r²SCAN+U", "program": "our DFT code", "energy_above_hull_meV_per_atom": 24, "magnetic_order": "ferrimagnetic", "kind_of_order_is_decided_in_this_method": false}, "notes_on_the_results": {"notes": ["Within 1.5 eV of the Fermi level the density of states, per eV and atom and averaged over about 0.1 eV, is highest (1.47) at −1.05 eV. It stays above half of that from −2.12 to −0.63 eV, which reaches beyond those 1.5 eV. Within 1.5 eV of the Fermi level it is lowest (0.023) at +0.70 eV.", "The remaining notes are on the crystal's structure and ground state.", "The magnetic order is undecided, since the runs disagree on how the lowest states rank.", "The electrons with a U may settle in several states, and this is the lowest that a search found in this cell.", "The crystal comes out as a metal with its U, which suits insulators: a U favours moments, and an order of charges or orbitals that would open a gap can be missed."]}, "run_times": {"this_property": ["Our DFT code, r²SCAN+U single point with density of states, 2 runs (52 atoms, 147 k-points, 432-point k-mesh for the density of states, spin-polarised): 9.8 to 22 min each on 16 vCPUs.", "Of these, the runs added for the analysis of the shells (methods run: r²SCAN+U) used 5.8 vCPU-hours.", "Of these, the runs added for the analysis of the Fermi level (methods run: r²SCAN+U) used 2.6 vCPU-hours.", "A calculation may also rest on runs that weren't added for it."]}}